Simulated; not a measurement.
{"formula": "CaAgIn2", "space_group": "Cmcm", "property": "relaxed structure and formation energy", "method": {"name": "r²SCAN", "program": "dft", "known_error": "On alloys and other crystals with few anions or none in our tests, it missed measured formation enthalpies by 0.05 eV per atom and volumes by 1.5% on average. Its competing phases and elements may have used one too. Put on one zero, their energies agreed within 0.13 meV per atom in nine of ten, but about one magnetic run in fifty ended in another state."}, "notes": ["A learned potential took the relaxation's first steps, and DFT finished it. No distortion of lower symmetry was looked for, except any that an order of spins or orbitals brings, so the crystal may be unstable against one.", "The hull is built from a list of measured and predicted phases of these elements, in the same method. Most of those were relaxed by a learned potential and then loosely by DFT, which in a few left the potential's cell as it was.", "In our tests the cohesive energies of 22 transition metals missed by 0.4 eV per atom on average, and a compound carries its elements' errors in proportion.", "The states at the Fermi level are averaged over about 0.1 eV.", "The formation energy is relative to fcc Ca, fcc Ag and tetragonal In.", "Our list of phases has no other structure of this formula, so none was compared."], "values": {"formation_energy_eV_per_atom": -0.44, "energy_above_hull_meV_per_atom": 5, "cohesive_energy_eV_per_atom": 2.88, "band_gap_eV": 0.0, "states_at_fermi_level_per_eV_per_atom": 0.26, "unenhanced_sommerfeld_coefficient_mJ_per_K2_per_mol_of_atoms": 0.62, "density_g_per_cm3": 6.51, "volume_Å3_per_atom": 24.06, "magnetic_order": "none", "dimensions_of_bonding": 3, "is_polar": false, "nearest_neighbours_Å": {"Ag–In": 2.85, "Ca–Ag": 3.13}, "neighbours": {"Ca": "3 Ag (1 at 3.13 and 2 at 3.30 Å) and 10 In (4 at 3.32, 2 at 3.47 and 4 at 3.61 Å)", "Ag": "6 In (2 at 2.85 and 4 at 2.89 Å) and 3 Ca (1 at 3.13 and 2 at 3.30 Å)", "In": "3 Ag (1 at 2.85 and 2 at 2.89 Å), 2 In at 2.98 and 3.02 Å and 5 Ca (2 at 3.32, 1 at 3.47 and 2 at 3.61 Å) [2 more In at 3.54 Å]"}, "lowest_mixture_of_other_formulas": [{"formula": "CaIn2", "space_group": "P6_3/mmc", "share_of_atoms": 0.75, "formation_energy_eV_per_atom": -0.594, "structure_is_from": "the Materials Project"}, {"formula": "Ag", "share_of_atoms": 0.25}], "energy_above_that_mixture_meV_per_atom": 5}, "structure": {"cell": {"a": 4.687, "b": 10.896, "c": 7.538}, "sites": [["Ca", "4c", 0, 0.0786, 0.25], ["Ag", "4c", 0, 0.7913, 0.25], ["In", "8f", 0, 0.3663, 0.0525]], "relaxed_in": "r²SCAN", "before_relaxation": {"source": "a calculated one from the Alexandria database", "space_group": "Cmcm", "cell": {"a": 4.707, "b": 11.019, "c": 7.622}, "sites": [["Ca", "4c", 0, 0.0783, 0.25], ["Ag", "4c", 0, 0.7913, 0.25], ["In", "8f", 0, 0.3663, 0.0512]]}}, "notes_on_the_results": {"notes": ["The relaxed crystal is itself among the listed phases, one built by analogy with a form of CaAuIn₂.", "No moments survive from a start with parallel spins."]}, "run_times": {"relaxation_and_ground_state": ["The learned potential PET-MAD, first guess at the structure, which DFT may not use (8 atoms): 12 s on 4 vCPUs (Intel Xeon).", "r²SCAN single point, 4 runs (8 atoms): from 12 s (192 k-points, light settings) to 23 s (540 k-points) on 4 vCPUs (AMD EPYC), summing to 69 s.", "r²SCAN relaxation, 2 runs (8 atoms, 4 steps): 10 s (240 k-points) and 15 s (540 k-points) on 16 vCPUs (AMD EPYC).", "r²SCAN single point with band energies (8 atoms, 240 k-points, bands at 208 k-points): 19 s on 16 vCPUs (AMD EPYC).", "Together these used 17 vCPU-minutes."]}}